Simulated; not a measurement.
{"formula": "In2GeSe", "space_group": "I-42d", "property": "thermal expansion", "method": {"name": "the quasi-harmonic approximation to first order (Grüneisen's relation), by finite displacements in r²SCAN+rVV10", "program": "The DFT code for the forces and stresses, with our own scripts for the phonons and their sums", "known_error": "In our test of r²SCAN on 31 insulators without moments, mostly simple and all bonded in three dimensions, the mean coefficient near 300 K was typically 9% from the measured one, and nine in ten were within 20%, while the seven whose axes were compared, all uniaxial, were typically 1 × 10⁻⁶/K off along an axis and 4 at worst, which a crystal that expands more may exceed."}, "notes": ["The phonons are frozen waves at 3 special wavevectors, in supercells of up to 32 atoms, with the crystal pulled and pushed by up to 0.8%.", "The modes and the stiffness are kept as at 0 K, so above 300 K a real crystal's coefficient usually rises further than these do.", "The full quasi-harmonic approximation, which lets the crystal soften as it swells and here, as a simplification, takes each frequency as a straight line in the strain, is no surer than the first order.", "The listed modes are at the volume of 0 K, and their Grüneisen parameters are for pressure from all sides. A single mode's is less sure than a group's, above all at a low frequency.", "Left out are defects, melting and other changes of phase, and any anharmonicity beyond the modes' shift with strain.", "A mean coefficient is over the directions, and at one temperature unless a range is named. The bulk moduli are Reuss's bound. Those at 0 and 300 K are the static lattice's at those temperatures' volumes, so they have only the softening that comes from swelling. The modes are grouped by frequency, and their Grüneisen parameters are weighted by heat capacity. Those, the thermal pressures and any compliances are at the volume of 0 K with zero-point motion, and the mean coefficient is the thermal pressure over three times the modulus there.", "Wavevectors q are in the reciprocal axes of the conventional cell."], "caution": "The crystal's structure or ground state is in some doubt; see the notes after the results.", "structure": {"cell": {"a": 6.122, "c": 12.458}, "sites": [["In", "8d", 0.2283, 0.25, 0.125], ["Ge", "4a", 0, 0, 0], ["Se", "4b", 0, 0, 0.5]], "relaxed_in": "r²SCAN+rVV10", "starting_structure": "a calculated one from the Alexandria database"}, "values": {"mean_linear_expansion_at_300_K_1e-6_per_K": 6.8, "expansion_by_axis_at_300_K_1e-6_per_K": {"a": 7.3, "b": 7.3, "c": 6.0}, "thermal_pressure_by_axis_at_300_K_MPa_per_K": {"a": 1.0, "b": 1.0, "c": 1.0}, "compliances_at_0_K_per_TPa": {"S11 + S12": 15.8, "S13": -8.88, "S33": 24.0}, "mean_linear_expansion_by_temperature_1e-6_per_K": {"100 K": 3.8, "200 K": 6.2, "300 K": 6.8, "400 K": 7.1, "500 K": 7.2, "700 K": 7.3, "1000 K": 7.4, "1300 K": 7.4}, "mean_linear_expansion_from_300_to_1000_K_1e-6_per_K": 7.2, "fully_quasi_harmonic_expansion_at_300_K_1e-6_per_K": 7.1, "mean_gruneisen_parameter_at_300_K": 0.75, "mean_frequency_by_third_of_the_modes_cm-1": {"lowest": 50, "middle": 135, "highest": 212}, "gruneisen_parameter_by_third_of_the_modes": {"lowest": -0.7, "middle": 1.6, "highest": 1.4}, "part_of_mean_expansion_by_third_of_the_modes_1e-6_per_K": {"lowest": -2.1, "middle": 4.9, "highest": 4.0}, "thermal_pressure_at_300_K_MPa_per_K": 1.0, "zero_point_swelling_percent_of_volume": 0.33, "volume_at_300_K_Å3_per_atom": 29.39, "density_at_300_K_g_per_cm3": 5.39, "static_bulk_modulus_GPa": 50, "bulk_modulus_at_0_K_GPa": 50, "bulk_modulus_at_300_K_GPa": 49, "heat_capacity_at_constant_pressure_at_300_K_J_per_K_mol_atoms": 24.0, "specific_heat_at_300_K_J_per_g_K": 0.252, "calculated_wavevectors": [{"at": "q = (1/4, 0, 1/4)", "percent_of_zone": 25.0, "modes_as_cm-1_and_gruneisen_parameter": [[26, -0.3], [32, 0.1], [50, -1.1], [51, -0.9], [55, -0.1], [55, 0.4], [58, -0.9], [66, -0.3], [70, -0.2], [122, 1.3], [130, 1.3], [140, 1.7], [147, 2.1], [151, 2.0], [155, 2.0], [158, 2.0], [166, 1.5], [175, 1.67], [209, 1.32], [210, 1.32], [223, 1.32], [237, 1.27], [239, 1.24], [245, 1.22]]}, {"at": "q = (1/4, 0, 3/4)", "percent_of_zone": 25.0, "modes_as_cm-1_and_gruneisen_parameter": [[36, -0.5], [45, -0.8], [46, -1.2], [50, -0.9], [51, -1.1], [53, -1.1], [56, -0.6], [62, -0.6], [83, 1.2], [110, 1.4], [130, 1.4], [144, 1.4], [149, 2.0], [155, 2.1], [156, 2.0], [158, 2.0], [162, 1.8], [175, 1.62], [208, 1.3], [214, 1.26], [228, 1.27], [233, 1.29], [236, 1.26], [243, 1.23]]}, {"at": "q = (1/2, 1/4, 1/4)", "percent_of_zone": 50.0, "modes_as_cm-1_and_gruneisen_parameter": [[39, -1.3], [42, -1.0], [44, -1.3], [48, -0.6], [53, -0.6], [54, -0.3], [59, -0.3], [69, -0.1], [101, 1.2], [115, 1.1], [121, 1.1], [133, 1.3], [148, 2.2], [153, 1.9], [157, 2.1], [159, 2.0], [161, 1.9], [175, 1.63], [210, 1.3], [215, 1.31], [223, 1.25], [230, 1.26], [240, 1.27], [243, 1.23]]}]}, "ground_state": {"method": "r²SCAN+rVV10", "program": "dft", "energy_above_hull_meV_per_atom": 15, "magnetic_order": "none"}, "notes_on_the_results": {"notes": ["As a check, another set that samples the zone more coarsely (3 special wavevectors, in supercells of up to 32 atoms) gives a mean coefficient of 6.4 × 10⁻⁶/K and a mean Grüneisen parameter of 0.70, both at 300 K. Along an axis the two sets' coefficients differ by up to 1.4 × 10⁻⁶/K. Both sets were chosen by the learned potentials PET-OMAD and PET-MAD, which give 6.5 and 4.2 × 10⁻⁶/K for the mean coefficient at 300 K, on structures that the potentials relaxed and DFT didn't.", "In the coarser set of wavevectors, the Grüneisen parameters of the groups of modes differ by up to 0.19, and their mean frequencies by up to 1%.", "Modes with a negative Grüneisen parameter, which stiffen as the crystal swells, take 2.1 × 10⁻⁶/K from the mean coefficient, which is 24% of what the rest adds. In the coarser set that share is 29%. They lie at 48 cm⁻¹ on average, with 69% of their kinetic energy on In.", "In DFT the crystal has no imaginary mode at the wavevectors that were calculated for these numbers, near the volume that zero-point motion gives it. The electrons are smeared by 0.25 eV, which can hide an instability that comes from states near the Fermi level. The crystal is stable throughout the zone in the learned potentials PET-OMAD, PET-MAD and PET-OMat, on structures that the potentials relaxed and DFT didn't.", "A separate calculation of its harmonic spectrum, by frozen waves, found no imaginary mode at its own wavevectors.", "The remaining notes are on the crystal's structure and ground state.", "In r²SCAN+rVV10, a gap as narrow as this crystal's is often half the real one, or less."]}, "run_times": {"this_property": ["The learned potential PET-OMAD, relaxation, and quasi-harmonic phonons in supercells (8-atom unit cell): 1.9 min on 4 vCPUs (AMD EPYC).", "The learned potential PET-MAD, relaxation, and quasi-harmonic phonons in supercells (8-atom unit cell): 2.9 min on 4 vCPUs (AMD EPYC).", "The learned potential PET-OMat, relaxation, and quasi-harmonic phonons in supercells (8-atom unit cell): 1.9 min on 4 vCPUs (AMD EPYC).", "r²SCAN+rVV10 single point, 12 runs (8 atoms, 392 k-points): 29 to 55 s each on 4 vCPUs, summing to 6.8 min.", "r²SCAN+rVV10 single point, 292 runs (32 atoms): from 20 s (30 k-points) to 2.4 min (32 k-points) on 16 vCPUs, summing to 3.0 h.", "Together these used 49 vCPU-hours."]}}